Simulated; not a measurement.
{"formula": "Np3PuO8", "space_group": "Pm-3m", "property": "refractive index and optical absorption", "method": {"name": "r²SCAN by independent particles, moved to HSE06's gap, without excitons, local fields, phonons or spin–orbit coupling", "program": "dft", "known_error": "We have no test on magnets, and in our tests on 54 other crystals with direct gaps over 1.2 eV, it missed the refractive index measured below the gap by 3% on average."}, "notes": ["Spin–orbit coupling, which is left out, splits a partly filled f shell, and may change the gap and this spectrum markedly.", "The onsets share the error of HSE06's gap. In our tests on four magnetic dioxides of actinides, HSE06 missed the measured gap by 0.3 eV on average.", "Coordinates of k are in the reciprocal axes of the conventional cell.", "The remaining notes are on the crystal's structure and ground state.", "A partly filled 5f shell has several states in r²SCAN, and a calculation can end in one that is up to 0.1 eV per atom above the lowest, with another gap and another ranking of the magnetic orders.", "The ground state's moments on neptunium and plutonium are the spins alone, without the orbital moments that spin–orbit coupling brings. The real moments on neptunium and plutonium, and their order, may be quite different, or they may vanish.", "r²SCAN puts the filled 5f levels of neptunium and plutonium too high and the empty ones too low, so the real gap may be much wider than r²SCAN's, as it was by 1.5 to 2 eV in our tests of three dioxides.", "The ground state's two gaps alone don't show whether spin–orbit coupling has inverted the bands.", "r²SCAN can choose the wrong magnetic order, or give one to a crystal that really has none."], "caution": "Some of these results are doubtful; see the notes after them.", "structure": {"cell": {"a": 5.421}, "sites": [["Np", "3c", 0, 0.5, 0.5], ["Pu", "1a", 0, 0, 0], ["O", "8g", 0.2499, 0.2499, 0.2499]], "relaxed_in": "r²SCAN", "starting_structure": "a guess, made by putting other elements into another crystal's structure, and relaxing or resizing it with learned potentials"}, "values": {"refractive_index_at_long_wavelengths": 2.32, "electronic_permittivity": 5.41, "refractive_index_at_589_nm": 2.56, "abbe_number": null, "onset_of_direct_absorption_at_1_per_μm_eV": 2.19, "onset_above_band_gap_eV": 0.21, "onset_of_direct_absorption_at_10_per_μm_eV": 2.53, "direct_absorption_at_589_nm_per_μm": 0, "efficiency_of_an_ideal_solar_cell_0.5_μm_thick_by_direct_absorption_percent": 16.1}, "ground_state": {"method": "r²SCAN", "program": "dft", "energy_above_hull_meV_per_atom": 7, "magnetic_order": "ferrimagnetic"}, "notes_on_the_results": {"notes": ["Every transition is moved up by 1.81 eV, which makes the least direct gap 2.19 eV, as in HSE06. The band gap in HSE06 is 1.98 eV, and without phonons nothing is absorbed between the two.", "The transition across r²SCAN's least direct gap, at a point near k = (0.25, 0, 0), is forbidden or nearly so: its Kane energy 2|p|²/m is under 0.01 eV. No transition at that point up to 3.0 eV higher has a mean Kane energy of 1 eV.", "Some polarisation reaches 1 per μm at 2.19 eV, and at 2.34 eV all of them do, a spread of 0.15 eV.", "Up to 9 eV, the mean ε₂, smoothed by 0.1 eV, has peaks of 2.9 at 2.7 eV, 2.1 at 3.4 eV, 1.6 at 4.5 eV and 5.6 at 7.7 eV.", "The mean index rises by 0.3205 from 656 to 486 nm, for an Abbe number of 4.9, which doesn't count, since the crystal absorbs at or near those wavelengths.", "Sunlight (AM1.5G) offers 15.0 mA/cm² above the band gap of 1.98 eV, of which a film 500 nm thick on a mirror, with no reflection at its front, absorbs 10.4 by direct transitions. With only the radiative loss of a perfect absorber with that gap, a film's efficiency would be 16.1%. That is as uncertain as the absorption near the edge.", "The shift exceeds the gap that it corrects, so the strength of the absorption near the edge is uncertain. Where that absorption is strong, the index is uncertain too, even at long wavelengths. In a magnet one shift for all transitions is crude, and those within an ion's own shell, which colour many such crystals, are missing. Its magnetic order, with its orbitals, has less symmetry than the given structure, and so adds to any difference between polarisations. Domains, or warmth, would average that part out. With Np and Pu, spin–orbit coupling could lower the edge by anything from almost nothing to about 1.2 eV, and no value from this spectrum is corrected for that. If p, d or f levels of Np and Pu form a band edge, spin–orbit coupling mixes them, which can brighten a weak or forbidden transition, though not one that parity forbids, and can shrink the spread between polarisations. r²SCAN misplaces the f levels of Np and Pu, so the transitions from or to them are unreliable.", "The order of its spins splits polarisations that the given structure makes alike, so the spread of the onsets is unsure, and the birefringence may owe something to that order.", "The remaining notes are on the crystal's structure and ground state.", "In its magnetic order, a distortion strains the crystal by up to 0.3%, which is averaged out in the structure that is given."]}, "run_times": {"this_property": ["HSE06 single point with band energies, 2 runs (12 atoms, 54 k-points, bands at 5 k-points, spin-polarised): 3.4 to 4.0 min each on 16 vCPUs (Intel Xeon).", "PBEsol+U single point, 4 runs (12 atoms, 3×3×3 k-mesh, spin-polarised): 7 to 55 s each on 4 vCPUs (Intel Xeon), summing to 2.0 min.", "PBEsol+U search for the lowest filling of the orbitals (12 atoms, 3×3×3 k-mesh, spin-polarised, light settings): 2.0 min on 4 vCPUs (Intel Xeon).", "r²SCAN single point with independent-particle optics, 2 runs (12 atoms, 256 k-points, spin-polarised): 2.4 min (1 k-point for the optics, 63 empty bands) and 21 min (84 empty bands, k·p interpolation between the k-points) on 4 vCPUs (Intel Xeon).", "Together these used 3.8 vCPU-hours."]}}